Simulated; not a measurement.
{"formula": "Ti4MnCo", "space_group": "P4/mmm", "property": "plasma frequency and Fermi velocity", "method": {"name": "r²SCAN", "program": "The DFT code and BoltzTraP2 26.3.1", "known_error": "In our tests on 28 metals, its plasma frequencies missed the measured ones by 13% in the median and were mostly too high, most of all in the magnets Fe and FeSn, at 1.7 and 2.6 times the measured."}, "notes": ["BoltzTraP2 interpolated the bands from 225 irreducible k-points. The sums over the Fermi surface are at 300 K, without spin–orbit coupling. The plasma frequency is Drude's, unscreened. All electrons are taken to have one mean free path λ, which isn't calculated. Correlations that make electrons heavier are left out.", "These are the figures of the magnetic order that is given, and can change much with that order.", "The remaining notes are on the crystal's structure and ground state.", "r²SCAN puts the magnetic metals Cr, Fe and Co too low in energy beside many of their compounds, so one that has been made can seem unstable, most of all where that element is among its competing phases.", "r²SCAN can give a metal moments that are too large, or that the real one lacks, and can choose the wrong order."], "caution": "The crystal's structure or ground state is in some doubt; see the notes after the results.", "structure": {"cell": {"a": 2.952, "c": 10.587}, "sites": [["Ti", "2g", 0, 0, 0.357], ["Ti", "2h", 0.5, 0.5, 0.1744], ["Mn", "1a", 0, 0, 0], ["Co", "1d", 0.5, 0.5, 0.5]], "relaxed_in": "r²SCAN", "starting_structure": "a calculated one from the Alexandria database"}, "values": {"plasma_frequency_eV": 4.06, "rms_fermi_velocity_1e5_m_per_s": 3.28, "resistivity_times_mean_free_path_1e-16_ohm_m2": 10.4, "lowest_plasma_frequency_eV": 3.11, "highest_plasma_frequency_eV": 4.46, "resistivity_times_mean_free_path_along_best_axis_1e-16_ohm_m2": 8.81, "resistivity_times_mean_free_path_along_worst_axis_1e-16_ohm_m2": 16.4, "spin_polarisation_of_current_percent": -4}, "ground_state": {"method": "r²SCAN", "program": "dft", "energy_above_hull_meV_per_atom": 62, "magnetic_order": "ferromagnetic", "kind_of_order_is_decided_in_this_method": false}, "notes_on_the_results": {"notes": ["The plasma frequency is 4.46 eV in the ab plane and 3.11 along c, with a root mean square of 4.06.", "The resistivity times λ is 8.81 × 10⁻¹⁶ Ω m² in the ab plane and 16.4 along c, with a harmonic mean of 10.4.", "The mean plasma frequency is 2.81 eV for the majority spin and 2.93 eV for the minority spin, which add in squares. In these sums the two spins have 0.38 and 0.52 states per eV and atom, with root-mean-square velocities of 3.50 and 3.11 × 10⁵ m/s. With one relaxation time, the current's spin polarisation is 4%, in favour of the minority spin.", "The remaining notes are on the crystal's structure and ground state.", "The magnetic order is undecided, since the lowest states are too close to rank with confidence."]}, "run_times": {"this_property": ["r²SCAN single point with band energies (6 atoms, 972 k-points, bands at 84 k-points, spin-polarised): 28 s on 4 vCPUs (AMD EPYC).", "r²SCAN single point with band energies, 2 runs (6 atoms, 972 k-points, spin-polarised): 15 s (bands at 225 k-points) and 21 s (bands at 320 k-points) on 16 vCPUs (AMD EPYC).", "BoltzTraP2, band interpolation and Boltzmann transport, 2 runs (6 atoms): 4 s (13 bands, 84 irreducible k-points) and 5 s (14 bands, 225 irreducible k-points) on 4 vCPUs (AMD EPYC).", "Together these used 12 vCPU-minutes."]}}